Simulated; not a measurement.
{"formula": "Ti2Nb3Al4", "space_group": "C2/m", "property": "orbital make-up of the electronic states", "method": {"name": "r²SCAN, with Löwdin's projections of the states", "program": "our DFT code", "known_error": "In our tests on 61 crystals, our DFT code and VASP agreed within 0.05 eV on a centre and 1 point on a share nine times in ten, but another choice of orbitals often changes a share by 10 to 60% of itself, and typically moves a centre by 0.1 eV, or by 0.3 for an early metal's d and 0.7 for a metal's p."}, "notes": ["Our DFT code projects the states on free atoms' orbitals, made orthogonal by Löwdin's method, and our own script averages over energy, so counts and shares are approximate.", "A shell's centre is the mean energy of the middle 80% of its filled states, over all its element's atoms, and its marks are the means around their 10% and 90% points. Its count includes its share of the bonds, so a formally empty shell has one too.", "Energies are from the Fermi level, and states are counted down to −17 eV. A shell may have gaps between its marks, so its centre is a mean and needn't be a level. Weight in a distant band can pull a mark far out, and the centre too.", "Densities of states are of both spins, and are converged to about 5%, except beside narrow peaks and in dips. Those at the Fermi level are averaged over about 0.1 eV, so beside a steep edge they take in its tail.", "The rest of the states lies in shells that aren't named, such as most elements' outer s, or in no orbital, as between the atoms. Most metals' empty p shells aren't projected on, so their neighbours' counts and shares take in part of that weight."], "values": {"filled_shells": {"Ti 3d": {"electrons_per_atom": 2.9, "centre_eV": -1.61, "lower_mark_eV": -3.9, "upper_mark_eV": -0.3}, "Nb 4d": {"electrons_per_atom": 4.4, "centre_eV": -1.89, "lower_mark_eV": -4.4, "upper_mark_eV": -0.5}, "Al 3p": {"electrons_per_atom": 2.3, "centre_eV": -3.03, "lower_mark_eV": -6.4, "upper_mark_eV": -0.9}}, "states_at_the_fermi_level_per_eV_per_atom": 0.52, "mean_states_per_eV_per_atom_in_ranges_from_the_fermi_level": {"−1.5 to 0 eV": 0.83, "−0.3 to 0 eV": 0.57, "0 to 0.3 eV": 0.56, "0 to 1.5 eV": 0.69}, "shares_at_the_fermi_level_percent": {"Ti 3d": 40, "Nb 4d": 38, "Al 3p": 15, "the rest": 7}, "states_at_the_fermi_level_per_eV_per_atom_of_its_element": {"Ti 3d": 0.95, "Nb 4d": 0.6, "Al 3p": 0.17}}, "structure": {"cell": {"a": 9.288, "b": 3.808, "c": 8.955, "beta": 109.33}, "sites": [["Ti", "4i", 0.3367, 0, 0.7878], ["Nb", "2a", 0, 0, 0], ["Nb", "4i", 0.329, 0, 0.4337], ["Al", "4i", 0.0022, 0, 0.3337], ["Al", "4i", 0.3334, 0, 0.1097]], "relaxed_in": "r²SCAN", "starting_structure": "a calculated one from the Alexandria database"}, "ground_state": {"method": "r²SCAN", "program": "our DFT code", "energy_above_hull_meV_per_atom": 39, "magnetic_order": "none"}, "repeats": [{"of": "the analysis of the shells", "report": ["Our own script projected VASP's r²SCAN states of our DFT code's structure on free atoms' orbitals, made orthogonal by Löwdin's method, so counts and shares are approximate.", "Filled states per atom, of the shells that this analysis covers, with their centre, and in brackets their mean energies around the 10% and the 90% mark: Ti 3d, 2.9 electrons at −1.62 eV (−3.94 to −0.30); Nb 4d, 4.5 electrons at −1.90 eV (−4.43 to −0.54); Al 3p, 2.2 electrons at −3.04 eV (−6.43 to −0.86).", "Energies are from the Fermi level, and states are counted down to −17 eV. A shell may have gaps between its marks, and a little weight in a distant band can pull either one far out."]}, {"of": "the analysis of the Fermi level", "report": ["Our own script projected VASP's r²SCAN states of our DFT code's structure on free atoms' orbitals, made orthogonal by Löwdin's method, so counts and shares are approximate.", "States at the Fermi level, per eV and per atom of each element: Ti 3d 0.923, Nb 4d 0.582 and Al 3p 0.170. So the states there are 40% Ti 3d, 38% Nb 4d, 15% Al 3p and 7% in other orbitals.", "All the states, of both spins, per eV and atom: 0.509 at the Fermi level. Below it they average 0.571 over 0.3 eV and 0.834 over 1.5 eV, and above it 0.562 and 0.687.", "Within 1.5 eV of the Fermi level, and averaged over about 0.1 eV, that density is highest (1.13) at −0.90 eV. It is lowest (0.51) at +0.05 eV."]}], "notes_on_the_results": {"notes": ["Within 1.5 eV of the Fermi level the density of states, per eV and atom and averaged over about 0.1 eV, is highest (1.12) at −0.90 eV. Within 1.5 eV of the Fermi level it is lowest (0.51) at +0.10 eV."]}, "run_times": {"this_property": ["Our DFT code, r²SCAN single point with density of states (9 atoms, 11×11×11 k-mesh, 19×19×19 k-mesh for the density of states): 71 s on 16 vCPUs (AMD EPYC)."]}}